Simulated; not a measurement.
{"formula": "HgCd2Te3", "space_group": "Cc", "property": "piezoelectric response", "method": {"name": "r²SCAN+rVV10, from the Berry phases and stresses of strained cells, the Born charges and the vibrations at Γ, at 0 K, with the response to a field in r²SCAN", "program": "dft", "known_error": "In our tests of r²SCAN on three crystals like wurtzite, d₃₃ was 2 to 20% from the measured one, and a soft crystal's coefficients, or those whose electrons' and atoms' parts largely cancel, can be much further off."}, "notes": ["The coefficients are the independent ones of one domain, in Voigt's notation, with x along a and y in the plane of a and b. e is for a held strain, and d for a free crystal.", "The remaining notes are on the crystal's structure and ground state.", "The ground state's two gaps alone don't show whether spin–orbit coupling has inverted the bands.", "Without spin–orbit coupling, a narrow gap in r²SCAN+rVV10 of a compound of Sb, Te, Hg or Tl can be too wide as well as too narrow.", "With spin–orbit coupling a gap in r²SCAN+rVV10 is usually too narrow, unless the bands are inverted, so it needn't be nearer the real one than the gap without."], "caution": "Some of these results are doubtful; see the notes after them.", "values": {"largest_longitudinal_e_C_per_m2": 0.11, "largest_longitudinal_d_pC_per_N": 2.7, "largest_shear_d_pC_per_N": 4.7, "size_of_hydrostatic_d_pC_per_N": 0.0, "largest_longitudinal_g_mV_m_per_N": 22.2, "largest_thickness_coupling_k2_percent": 0.1, "largest_shear_thickness_coupling_k2_percent": 0.4, "largest_clamped_film_e31f_C_per_m2": 0.1, "largest_harvesting_figure_GPa": 0.1, "e_C_per_m2": {"e11": 0.07, "e12": -0.07, "e13": 0.0, "e15": 0.05, "e24": 0.06, "e26": -0.07, "e31": 0.05, "e32": 0.05, "e33": -0.11, "e35": 0.0}, "d_pC_per_N": {"d11": 1.9, "d12": -1.9, "d13": 0.0, "d15": 2.7, "d24": 3.4, "d26": -3.2, "d31": 1.3, "d32": 1.4, "d33": -2.7, "d35": 0.1}, "elastic_constants_GPa": {"C11": 64.8, "C12": 33.9, "C13": 30.1, "C22": 64.9, "C23": 30.1, "C33": 69.0, "C44": 11.6, "C55": 11.7, "C66": 15.5, "C15": 5.5, "C25": -5.5, "C35": -0.1, "C46": -5.5}}, "structure": {"cell": {"a": 7.985, "b": 13.828, "c": 7.989, "beta": 109.52}, "sites": [["Hg", "4a", 0, 0.0832, 0], ["Cd", "4a", -0.0007, 0.4168, 0.0005], ["Cd", "4a", 0.0005, 0.25, 0.5005], ["Te", "4a", 0.3751, 0.2497, 0.6261], ["Te", "4a", 0.3744, 0.4164, 0.1247], ["Te", "4a", 0.3759, 0.0835, 0.126]], "relaxed_in": "r²SCAN+rVV10", "starting_structure": "a calculated one from the Alexandria database"}, "ground_state": {"method": "r²SCAN+rVV10", "program": "dft", "energy_above_hull_meV_per_atom": 4, "magnetic_order": "none"}, "notes_on_the_results": {"notes": ["The longitudinal e is largest in size along (x, y, z) = (0.00, 0.00, 1.00), at −0.11 C/m². Of that, +0.82 comes from the electrons with the atoms held, and −0.93 from the atoms' shifts.", "A plate's most nearly longitudinal thickness vibration has a coupling k² of up to 0.1%, with the plate's normal along (x, y, z) = (0.00, 0.00, 1.00). Along it, the static permittivity with the cell held is 14.0, and the stiffness against stretching is 69 GPa. A shear thickness vibration's k² is up to 0.4%, with the normal along (x, y, z) = (0.58, 0.00, 0.81). Its motion is along (x, y, z) = (0.81, 0.00, −0.58), with an e of 0.09 C/m² in size and a stiffness at zero field of 19.4 GPa. The static permittivity along that normal is 13.7.", "In a film that its substrate holds in the plane, the transverse coefficient e₃₁,f, which is the charge on its faces for a stretch in the plane, is up to 0.10 C/m² in size, with the film's normal along (x, y, z) = (−0.45, 0.82, 0.35). With that normal, e₃₁,f is −0.10 C/m² for a stretch along (x, y, z) = (−0.06, −0.42, 0.91), against −0.09 for one across that. Of the −0.10, +0.77 comes from the electrons with the atoms held, and −0.87 from the atoms' shifts. The harvesting figure e₃₁,f²/ε is up to 0.1 GPa, with the normal along (x, y, z) = (−0.45, 0.82, 0.34), where the film's relative permittivity is 13.8.", "In size, the largest longitudinal d is 2.7 pC/N, along (x, y, z) = (0.00, 0.00, 1.00). The largest voltage coefficient g of a plate with electrodes on its faces, which is d over the free crystal's permittivity, both along its normal, is 22.2 mV m/N, along (x, y, z) = (0.94, 0.00, 0.33). The largest shear coefficient of any cut is 4.7 pC/N in size, with the field along (x, y, z) = (0.57, 0.00, 0.82), and the shear in a plane that contains the field. The hydrostatic coefficient, which is the polarisation that an equal pressure on all sides gives, is 0.0 pC/N in size.", "The electrons' and the atoms' parts largely cancel, so e and the figures that follow from it are rough.", "Spin–orbit coupling may invert the bands, and these values, which leave it out, could then be far off."]}, "run_times": {"this_property": ["r²SCAN+rVV10 finite-difference Γ-point phonons with their ground state (12 atoms, 96 k-points): 8.7 min on 16 vCPUs (AMD EPYC).", "r²SCAN DFPT permittivity and Born charges with their ground state (12 atoms, 96 k-points, further k-points of its own for the field's response): 4.5 min on 16 vCPUs (AMD EPYC).", "r²SCAN+rVV10 single point with Berry-phase polarisation, 9 runs (12 atoms, 6×6×6 k-mesh): 2.0 to 4.4 min each on 16 vCPUs (AMD EPYC), summing to 30 min.", "Together these used 12 vCPU-hours."]}}